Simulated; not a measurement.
{"formula": "Ba2HfSnO6", "space_group": "Fm-3m", "property": "lattice thermal conductivity", "of": {"temperature_K": 600}, "method": {"name": "the phonons' Boltzmann equation with three-phonon, four-phonon and isotope scattering, and wave-like tunnelling between branches, on forces from r²SCAN", "program": "The DFT code, phono3py 4.13 and FourPhonon 1.3, with our own scripts for the force constants", "known_error": "In our test of r²SCAN near 300 K on 44 crystals that are bonded in three dimensions, it lay typically 13% above single crystals' measured values and 50% above polycrystals', and one in ten was off by a factor of 2."}, "notes": ["The crystal is taken as perfectly ordered, and any mixing of its elements on one kind of site, as in a solid solution, would usually lower the conductivity, and greatly if their masses differ widely.", "The conductivity is a mean over directions, for the perfect lattice as it is at 0 K, whether or not that survives to this temperature.", "The force constants were fitted to the forces in 52 randomly displaced supercells, with Born charges found by perturbation theory with r²SCAN.", "The strongest bonds set the cubic forces' share, which says little of a loosely held atom.", "The carriers' medians are weighted by the heat that each mode carries, and that of the free path needn't be the product of the other two. These medians follow whichever modes still carry the heat, so more scattering can raise them.", "Branches are counted from the lowest at each wavevector.", "The phonons' mesh has 729 wavevectors, and a listed mode's share of the heat is that of all its equivalent wavevectors together. The modes nearest Γ also stand for the longer waves that the mesh misses, so their shares, and those of the lowest frequencies, depend on the mesh. The four-phonon rates are sampled at random, so the lifetime and share of a mode that is scattered mostly that way can be far off.", "Tunnelling between branches is in the conductivity, and is left out of the shares of the heat and of the medians.", "Wavevectors q are in the reciprocal axes of the conventional cell.", "The values leave out spin–orbit coupling.", "The remaining notes are on the crystal's structure and ground state.", "The gap in r²SCAN is typically 20 to 30% too narrow, by our tests."], "structure": {"cell": {"a": 8.304}, "sites": [["Ba", "8c", 0.25, 0.25, 0.25], ["Hf", "4a", 0, 0, 0], ["Sn", "4b", 0.5, 0.5, 0.5], ["O", "24e", 0.2505, 0, 0]], "relaxed_in": "r²SCAN", "starting_structure": "a calculated one from the Alexandria database"}, "values": {"conductivity_W_per_m_K": 4.4, "isotopically_pure_conductivity_W_per_m_K": 4.4, "conductivity_in_100_nm_grains_W_per_m_K": 3.5, "frequency_below_which_heat_is_carried_in_100_nm_grains_cm-1": {"50%": 128, "90%": 310}, "percent_of_heat_by_the_lowest_three_branches_in_100_nm_grains": 44, "lattice_thermal_diffusivity_mm2_per_s": 1.6, "isochoric_heat_capacity_MJ_per_m3_K": 2.74, "heat_carriers": {"median_free_path_nm": 8.0, "median_speed_km_per_s": 2.9, "median_lifetime_ps": 3.7, "percent_of_heat_capacity_that_carries_half_the_heat": 1.7}, "frequency_below_which_heat_is_carried_cm-1": {"50%": 85, "90%": 293}, "percent_of_heat_by_frequency_cm-1": {"0 to 50": 28, "50 to 100": 27, "100 to 150": 16, "150 to 200": 10, "200 to 250": 4, "250 to 300": 5, "300 to 350": 6, "over 350": 4}, "percent_of_heat_by_branch": {"1": 15, "2": 16, "3": 24, "4": 1, "5": 1, "6": 1, "7 to 30": 42}, "modes_that_carry_the_most_heat": [{"branch": 3, "at": "q = (1/9, 1/9, 1/9)", "equivalent_wavevectors": 8, "frequency_cm-1": 47, "speed_km_per_s": 6.0, "lifetime_ps": 20, "percent_of_heat": 10.2}, {"branch": 3, "at": "q = (1/3, 1/9, 1/9)", "equivalent_wavevectors": 24, "frequency_cm-1": 85, "speed_km_per_s": 4.8, "lifetime_ps": 6.5, "percent_of_heat": 4.6}, {"branch": 1, "at": "q = (1/9, 1/9, 1/9)", "equivalent_wavevectors": 8, "frequency_cm-1": 28, "speed_km_per_s": 3.4, "lifetime_ps": 22, "percent_of_heat": 3.8}, {"branch": 2, "at": "q = (1/9, 1/9, 1/9)", "equivalent_wavevectors": 8, "frequency_cm-1": 28, "speed_km_per_s": 3.4, "lifetime_ps": 22, "percent_of_heat": 3.8}, {"branch": 3, "at": "q = (2/9, 0, 0)", "equivalent_wavevectors": 6, "frequency_cm-1": 54, "speed_km_per_s": 5.7, "lifetime_ps": 11, "percent_of_heat": 3.7}, {"branch": 3, "at": "q = (2/9, 2/9, 0)", "equivalent_wavevectors": 12, "frequency_cm-1": 75, "speed_km_per_s": 5.3, "lifetime_ps": 7.4, "percent_of_heat": 3.5}, {"branch": 2, "at": "q = (2/9, 0, 0)", "equivalent_wavevectors": 6, "frequency_cm-1": 31, "speed_km_per_s": 3.3, "lifetime_ps": 23, "percent_of_heat": 2.6}, {"branch": 1, "at": "q = (2/9, 0, 0)", "equivalent_wavevectors": 6, "frequency_cm-1": 31, "speed_km_per_s": 3.3, "lifetime_ps": 23, "percent_of_heat": 2.6}], "heat_capacity_weighted_anharmonic_linewidth_percent_of_frequency": 3.8, "cubic_forces_at_classical_thermal_displacements_percent_of_harmonic": 20, "four_phonon_percent_of_heat_carrying_phonons_scattering": 18, "tunnelling_percent_of_conductivity": 11}, "ground_state": {"method": "r²SCAN", "program": "dft", "energy_above_hull_meV_per_atom": 0, "magnetic_order": "none"}, "notes_on_the_results": {"notes": ["The conductivity would be 24% higher without four-phonon scattering, and unchanged in the relaxation-time approximation.", "Our own correction for the longest sound waves, which phono3py's mesh samples poorly, gives 12% of the conductivity.", "The grains' walls are taken to scatter every phonon. The conductivity in grains includes 0.47 W/(m K) of tunnelling, which was calculated again with the walls' scattering added to the modes' widths.", "Tunnelling isn't calculated again for the mean values without four-phonon scattering and with one isotope of each element, but is held at 0.47 W/(m K).", "By the fitted force constants, the lowest optical mode at Γ is 95 cm⁻¹, with 100% of its kinetic energy on O; and the lowest mode of the waves that double the cell, at L, is 86 cm⁻¹, moving the atoms mostly across the wavevector, with 78% of its kinetic energy on Ba and 20% on Hf. A mode can be low because its atoms are heavy, so these shares needn't show which atom is held most loosely.", "A separate calculation of its harmonic spectrum, by frozen waves, found no imaginary mode at its own wavevectors."]}, "run_times": {"this_property": ["Drawing of randomly displaced supercells: 1 s on 4 vCPUs (AMD EPYC).", "r²SCAN single point, 32 runs: from 15 s (30 atoms, 9 k-points) to 30 s (40 atoms, 12 k-points) on 4 vCPUs (AMD EPYC), summing to 12 min.", "r²SCAN single point, 24 runs (50 atoms): from 10 s (2×2×2 k-mesh) to 34 s (9 k-points) on 16 vCPUs, summing to 5.5 min.", "r²SCAN DFPT permittivity and Born charges with their ground state (10 atoms, 4×4×4 k-mesh, further k-points of its own for the field's response): 16 s on 4 vCPUs (AMD EPYC).", "phono3py and FourPhonon, phonon Boltzmann transport with three-phonon scattering and randomly sampled four-phonon processes, after a fit of force constants to given forces (10 atoms, 729 three-phonon q-points): 81 s on 16 vCPUs (AMD EPYC).", "Together these used 2.7 vCPU-hours."]}}